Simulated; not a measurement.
{"formula": "LaGaSi", "space_group": "P6_3/mmc", "property": "electric field gradients and quadrupole couplings", "method": {"name": "r²SCAN", "program": "dft", "known_error": "In our tests on 74 crystals, 83 quadrupole couplings of various elements lay typically 10% from the measured ones, and within 25% four times in five, though small ones can be far off."}, "notes": ["The gradients are for atoms at rest. Vzz is the tensor's principal value of largest size. A coupling is the size of eQVzz/h, for the isotope's tabulated quadrupole moment Q (Stone, IAEA, INDC(NDS)-0833, 2021). A site's number counts its element's sites in the structure's order."], "caution": "Some of these results are doubtful; see the notes after them.", "structure": {"cell": {"a": 4.169, "c": 17.926}, "sites": [["La", "2a", 0, 0, 0], ["La", "2b", 0, 0, 0.25], ["Ga", "4f", "1/3", "2/3", 0.1288], ["Si", "4f", "1/3", "2/3", 0.6215]], "relaxed_in": "r²SCAN", "starting_structure": "a calculated one from the Alexandria database"}, "values": {"sites": {"La1": {"Vzz_1e21_V_per_m2": 4.39, "asymmetry": 0.0, "isotope": "139La", "quadrupole_coupling_size_MHz": 21.9, "highest_NQR_line_MHz": 4.69}, "La2": {"Vzz_1e21_V_per_m2": 4.7, "asymmetry": 0.0, "isotope": "139La", "quadrupole_coupling_size_MHz": 23.4, "highest_NQR_line_MHz": 5.01}, "Ga": {"Vzz_1e21_V_per_m2": -1.94, "asymmetry": 0.0, "Vzz_axis": "along c", "isotope": "69Ga", "quadrupole_coupling_size_MHz": 8.02, "highest_NQR_line_MHz": 4.01}, "Si": {"Vzz_1e21_V_per_m2": -2.38, "asymmetry": 0.0}}}, "ground_state": {"method": "r²SCAN", "program": "dft", "energy_above_hull_meV_per_atom": 11, "magnetic_order": "none"}, "notes_on_the_results": {"notes": ["By Löwdin's projections, Ga's p orbital along the axis of Vzz holds 0.89 electrons, and the two across it 0.73 each on average. These counts move charge from anions to cations, so they compare only between sites with like neighbours, and to about 0.03 electron. In our tests an imbalance of under 0.2 electron followed the gradient poorly.", "At La1, La2 and Si, a coarser mesh of k-points may change the gradient by up to a quarter, or by 0.04 × 10²¹ V/m² where it is small.", "The remaining notes are on the crystal's structure and ground state.", "The crystal lies 11 meV per atom above another structure of this formula, one from the Materials Project in space group I4_1md."]}, "run_times": {"this_property": ["r²SCAN single point with electric field gradients (12 atoms, 900 k-points): 6 s on 16 vCPUs (AMD EPYC).", "r²SCAN single point with electric field gradients (12 atoms, 432 k-points): 17 s on 4 vCPUs (Intel Xeon).", "r²SCAN single point (12 atoms, 432 k-points): 20 s on 4 vCPUs (Intel Xeon).", "Together these used 4.1 vCPU-minutes."]}}